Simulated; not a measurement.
{"formula": "CoZnGe", "space_group": "P4/nmm", "property": "plasma frequency and Fermi velocity", "method": {"name": "r²SCAN", "program": "The DFT code and BoltzTraP2 26.3.1", "known_error": "In our tests on 28 metals, its plasma frequencies missed the measured ones by 13% in the median and were mostly too high, most of all in the magnets Fe and FeSn, at 1.7 and 2.6 times the measured."}, "notes": ["BoltzTraP2 interpolated the bands from 224 irreducible k-points. The sums over the Fermi surface are at 300 K, without spin–orbit coupling. The plasma frequency is Drude's, unscreened. All electrons are taken to have one mean free path λ, which isn't calculated. Correlations that make electrons heavier are left out.", "The remaining notes are on the crystal's structure and ground state.", "r²SCAN puts the magnetic metals Cr, Fe and Co too low in energy beside many of their compounds, so one that has been made can seem unstable, most of all where that element is among its competing phases."], "structure": {"origin_choice": 2, "cell": {"a": 3.805, "c": 5.678}, "sites": [["Co", "2a", 0.75, 0.25, 0], ["Zn", "2c", 0.25, 0.25, 0.2995], ["Ge", "2c", 0.25, 0.25, 0.7426]], "relaxed_in": "r²SCAN", "starting_structure": "a calculated one from the Alexandria database"}, "values": {"plasma_frequency_eV": 4.85, "rms_fermi_velocity_1e5_m_per_s": 5.38, "resistivity_times_mean_free_path_1e-16_ohm_m2": 11.8, "lowest_plasma_frequency_eV": 4.81, "highest_plasma_frequency_eV": 4.87, "resistivity_times_mean_free_path_along_best_axis_1e-16_ohm_m2": 11.3, "resistivity_times_mean_free_path_along_worst_axis_1e-16_ohm_m2": 12.0}, "ground_state": {"method": "r²SCAN", "program": "dft", "energy_above_hull_meV_per_atom": 37, "magnetic_order": "none"}, "notes_on_the_results": {"notes": ["The plasma frequency is 4.87 eV in the ab plane and 4.81 along c, with a root mean square of 4.85. On their own k-mesh, these sums have 0.43 states per eV and atom at the Fermi level.", "The resistivity times λ is 12.0 × 10⁻¹⁶ Ω m² in the ab plane and 11.3 along c, with a harmonic mean of 11.8."]}, "run_times": {"this_property": ["r²SCAN single point with band energies, 3 runs (6 atoms, 500 k-points): from 10 s (bands at 100 k-points) to 19 s (bands at 320 k-points) on 4 vCPUs (AMD EPYC), summing to 42 s.", "BoltzTraP2, band interpolation and Boltzmann transport, 2 runs (6 atoms, 5 bands): 7 s (100 irreducible k-points) and 7 s (224 irreducible k-points) on 4 vCPUs (AMD EPYC).", "Together these used 3.7 vCPU-minutes."]}}